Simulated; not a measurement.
{"formula": "Sr3V2O8", "space_group": "R-3m", "property": "barrier to an ion's migration", "of": {"ion": "Sr", "charge": 2, "mechanism": "vacancy", "path": "the easiest"}, "method": {"name": "a search for hops in the learned potential PET-MAD, which gave no path to be calculated in r²SCAN", "program": "UPET 0.3.1 and ASE 3.30", "known_error": "For doubly charged ions in crystals without moments we have compared only four barriers with measurements, which plain r²SCAN missed by 0.1 to 0.3 eV, three of them too low."}, "notes": ["Within one search, any second potential only recalculates the energies, with no atom moved, and its figures aren't given here.", "The remaining notes are on the crystal's structure and ground state.", "In our tests on thirteen oxides of pentavalent V, the gap in r²SCAN was from 13% narrower than the measured one to 30% wider, and more often wider."], "values": {"barrier_eV": null}, "structure": {"cell": {"a": 5.609, "c": 20.119}, "sites": [["Sr", "3a", 0, 0, 0], ["Sr", "6c", 0, 0, 0.202], ["V", "6c", 0, 0, 0.4061], ["O", "6c", 0, 0, 0.322], ["O", "18h", 0.1659, 0.8341, 0.5652]], "relaxed_in": "r²SCAN", "starting_structure": "a measured one from the Crystallography Open Database"}, "ground_state": {"method": "r²SCAN", "program": "dft", "energy_above_hull_meV_per_atom": 0, "magnetic_order": "none"}, "notes_on_the_results": {"notes": ["No barrier is given, since in the learned potential PET-MAD the atoms round the vacancy rearrange too far for it to be followed from site to site. That rests on structures that the potential relaxed and DFT didn't."]}, "run_times": {"this_property": ["The learned potential PET-MAD, relaxations and nudged elastic bands for a vacancy's hops, unfinished (51 atoms): 55 s on 16 vCPUs (Intel Xeon)."]}}